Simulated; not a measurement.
{"step": "the O vacancy + H₂ → 2 H on its cations", "site": "a vacancy of O", "place": "2.5 Å into the bixbyite In₂O₃ from interface 2, bixbyite In₂O₃(001) over amorphous Al₂O₃", "stack": "amorphous Al₂O₃ on bixbyite In₂O₃(001)", "series": ["the reactions of one O vacancy (at O94, a vacancy of O) in a stack of amorphous Al₂O₃ on bixbyite In₂O₃(001), by the reagent", "the step the O vacancy + H₂ → 2 H on its cations, at the O vacancy of bixbyite In₂O₃ in a stack of amorphous Al₂O₃ on bixbyite In₂O₃(001), by its depth at interface 2, bixbyite In₂O₃(001) over amorphous Al₂O₃"], "model": "The clean cell has 230 atoms and is 10.2 × 10.2 Å in the plane. It repeats 15 Å of bixbyite In₂O₃ and 12 Å of amorphous Al₂O₃, with no vacuum. The periodic stack has 15 Å of bixbyite In₂O₃(001), at its own lattice, and 12 Å of amorphous Al₂O₃, with two abrupt interfaces and no hydrogen. The glass was melted and quenched between the crystal's faces, with springs to keep the crystal whole, on the learned potential NEP89, and then annealed on the learned potential PET-MAD, while a restraint kept the layers from polarising along the normal. This one was chosen from 8 that r²SCAN relaxed, by their energies, gaps, built-in fields and odd coordinations. r²SCAN aged it by keeping whichever of 140 local disturbances lowered it, and relaxed its atoms and its period. It is one model of many possible local structures. The disorder of so small a cell leaves a built-in field of about 0.5 V/nm in the film, in HSE06, which shifts its levels with depth.", "method": "Plane-wave PAW DFT in our DFT code, with waves that fade out about a cutoff of 510 eV and end at 561, the one k-point (¼, ¼, ¼) and 0.01 eV of Gaussian smearing. A model of springs sketched routes for this step, with its possible partners and the sides from which they meet. A learned potential followed those, and proposed 2 routes. The meta-GGA r²SCAN took a single point at each one's top, and relaxed the ends of each, with all atoms free in a fixed lattice. It ran a climbing-image nudged elastic band of five inner images on 1 of them. The screened hybrid HSE06 then relaxed that route's ends and band again. The values in the double range-separated hybrid HISS are single points on HSE06's structures. The values in r²SCAN+rVV10 and the GGA RPBE are single points on r²SCAN's structures. The periodic images of each stage's fitted dipole are removed by this study's own model of layered dielectrics. Every functional's start, top and end were solved with a search for lower electronic states. This is one step at one site of one model, and another mechanism can be lower. The energies have no vibrations, tunnelling or temperature.", "known_errors": "Against 10 measured activation energies of H₂'s reaction with dangling bonds and of the H's loss, with zero-point terms, HSE06 was 0.35 eV off on average (16% of their size). That missed our marks, but beat predicting no change between like cases. The others' mean misses were: HISS 0.36 eV (17%), r²SCAN 0.39 eV (18%). At the Si and Ge of a channel, its barriers counted from H₂ in the gas were on average 0.33 eV too low (21%), and its energies to free an H atom 0.48 eV too high (18%). Some of the measured barriers count from H₂ dissolved in the oxide, which could move that first error by 0.1 eV (6%) either way. Those are all in Si, SiGe, SiC or SiO₂, and no other material's, passivant's or step's energy was checked. In 162 cases drawn at random, a wider search from another seed found a top over 0.1 eV lower in r²SCAN for 11, by up to 1.05 eV (65% of its barrier). In 124 cases, VASP's r²SCAN barrier on the same structures differed by 0.01 eV on average (0.9%). A site alone was relaxed once from the clean stack's structure, with no search for lower forms. ", "notes": ["The two paths differ in whether Al139–O167 changes, so some of the functionals' spread may come from that."], "conventions": "The reaction energy is the end's less the start's. Each is this route's own local minimum, with the reactants or the products side by side, and their lowest form can lie well under it. Atoms keep their numbers in the clean stack, but for added ones and the site's own H, which follow those, and z runs across the layers. Each near atom is given in one periodic image, so a bond may cross the cell's edge. An IAO charge is an atom's charge in our DFT code's intrinsic atomic orbitals.", "bonds_in_HSE06": {"broken": ["In6–O179", "H231–H232"], "formed": ["In1–H232", "In6–O91", "In6–H231", "In11–H232", "In15–H231", "Al139–O167"]}, "barrier_eV": {"HSE06": 0.34, "HISS": 0.32, "r²SCAN": 0.31, "r²SCAN+rVV10": 0.32, "RPBE": 0.5}, "reverse_barrier_eV": {"HSE06": 1.37, "HISS": 1.62, "r²SCAN": 1.27, "r²SCAN+rVV10": 1.26, "RPBE": 1.05}, "reaction_energy_eV": {"HSE06": -1.04, "HISS": -1.3, "r²SCAN": -0.97, "r²SCAN+rVV10": -0.94, "RPBE": -0.56}, "eV over the neutral site alone and H₂ in the gas": {"start": {"HSE06": 1.2, "HISS": 1.11, "r²SCAN": 1.05, "r²SCAN+rVV10": 0.93, "RPBE": 1.51}, "top": {"HSE06": 1.54, "HISS": 1.43, "r²SCAN": 1.35, "r²SCAN+rVV10": 1.25, "RPBE": 2.01}, "end": {"HSE06": 0.17, "HISS": -0.18, "r²SCAN": 0.08, "r²SCAN+rVV10": -0.01, "RPBE": 0.96}}, "agreement_of_the_functionals": {"spread_of_the_barrier": "0.19 eV, or 56% of HSE06's barrier", "all_give_the_reaction_energy_one_sign": true}, "paths": {"HSE06": {"distance_along_it_angstrom": [0.0, 0.44, 0.93, 1.36, 1.99, 2.46, 3.04], "uncorrected_energy_eV": [0.0, 0.03, 0.17, 0.33, -0.51, -0.94, -1.05], "lengths_angstrom": {"In1–H231": [3.52, 3.4, 3.17, 3.02, 3.23, 3.4, 3.4], "In1–H232": [2.79, 2.66, 2.45, 2.22, 1.92, 1.88, 1.88], "In6–O91": [3.05, 2.99, 2.86, 2.77, 2.71, 2.58, 2.44], "In6–O179": [2.43, 2.51, 2.68, 2.86, 3.0, 3.16, 3.3], "In6–H231": [2.19, 2.17, 2.04, 1.88, 1.76, 1.79, 1.84], "In11–H232": [3.1, 2.9, 2.72, 2.56, 2.34, 2.22, 2.09], "In15–H231": [2.66, 2.59, 2.53, 2.5, 2.47, 2.31, 2.1], "Al139–O167": [2.52, 2.39, 2.34, 2.33, 2.32, 2.32, 2.16], "H231–H232": [0.76, 0.77, 0.8, 0.97, 1.7, 2.11, 2.22]}}, "r²SCAN": {"distance_along_it_angstrom": [0.0, 0.09, 0.83, 1.28, 1.77, 2.31, 2.84], "uncorrected_energy_eV": [0.0, 0.0, 0.15, 0.3, -0.26, -0.85, -0.98], "lengths_angstrom": {"In1–H231": [3.49, 3.46, 3.16, 2.99, 3.14, 3.37, 3.4], "In1–H232": [2.75, 2.72, 2.45, 2.19, 1.94, 1.87, 1.88], "In6–O91": [3.0, 2.99, 2.84, 2.73, 2.68, 2.57, 2.44], "In6–O179": [2.48, 2.49, 2.68, 2.89, 3.01, 3.15, 3.29], "In6–H231": [2.2, 2.2, 2.05, 1.88, 1.77, 1.8, 1.85], "In11–H232": [3.05, 3.02, 2.72, 2.54, 2.36, 2.2, 2.09], "In15–H231": [2.62, 2.6, 2.52, 2.47, 2.44, 2.27, 2.06], "H231–H232": [0.76, 0.76, 0.79, 0.98, 1.55, 2.08, 2.22]}}}, "hydrogen's_vibrations_in_r²SCAN": {"moving_atoms_with_all_others_held": ["H231", "H232"], "harmonic_modes_per_cm": {"start": [295, 344, 516, 772, 1015, 3930], "top": ["589i", 546, 900, 977, 1183, 1304], "end": [614, 704, 802, 938, 1372, 1530], "H₂ in the gas": [4437]}, "zero_point_energy_to_add_eV": {"barrier": {"H": -0.121, "D": -0.086}, "top_over_H₂_in_the_gas": {"H": 0.03, "D": 0.02}, "reverse_barrier": {"H": -0.065, "D": -0.046}, "reaction_energy": {"H": -0.056, "D": -0.04}}}, "rates": {"about": "Estimates as (kT/h) exp(−barrier/kT), with any zero-point term above, and with no entropy or tunnelling. They are for atoms that already lie as at that end, so the supply of a reactant isn't in them. A barrier under 0.15 eV has none, nor has a path with no top between its ends, or an end that is held or that lies over a dip. The isotope ratio is from the harmonic partition functions of the modes above. An error of 0.1 eV is a factor of 18 at 125 °C, and of 6 at 400 °C.", "forward at 125 °C": {"log10_per_second": {"HSE06": 10.1, "HISS": 10.4, "r²SCAN": 10.5, "r²SCAN+rVV10": 10.4, "RPBE": 8.1}, "spread_in_decades": 2.4, "rate_over_that_with_D_for_every_moving_H": 4.1}, "forward at 400 °C": {"log10_per_second": {"HSE06": 11.5, "HISS": 11.7, "r²SCAN": 11.7, "r²SCAN+rVV10": 11.7, "RPBE": 10.3}, "spread_in_decades": 1.4, "rate_over_that_with_D_for_every_moving_H": 2.6}, "reverse at 125 °C": {"log10_per_second": {"HSE06": -3.6, "HISS": -6.8, "r²SCAN": -2.3, "r²SCAN+rVV10": -2.2, "RPBE": 0.5}, "spread_in_decades": 7.3, "rate_over_that_with_D_for_every_moving_H": 1.9}, "reverse at 400 °C": {"log10_per_second": {"HSE06": 3.4, "HISS": 1.5, "r²SCAN": 4.1, "r²SCAN+rVV10": 4.2, "RPBE": 5.8}, "spread_in_decades": 4.3, "rate_over_that_with_D_for_every_moving_H": 1.6}}, "electrons_in_HSE06": {"gap of bixbyite In₂O₃, eV": 2.6, "start": {"iao_charges": {"H231": 0.04, "H232": 0.02, "In15": 1.03, "In1": 0.87, "In6": 1.27, "In11": 1.1}, "localised orbitals over the valence edge of bixbyite In₂O₃": [{"eV": 2.6, "spin": "both", "filling": 1.0, "largest_shares": {"In1": 0.2, "In15": 0.09, "H232": 0.08, "In11": 0.07}}, {"eV": 5.78, "spin": "both", "filling": 0.0, "largest_shares": {"In1": 0.06, "In15": 0.05, "In6": 0.04, "H232": 0.04}}]}, "top": {"iao_charges": {"H231": -0.14, "H232": 0.0, "In15": 1.13, "In1": 0.96, "In6": 1.17, "In11": 1.11}, "localised orbitals over the valence edge of bixbyite In₂O₃": [{"eV": 2.7, "spin": "both", "filling": 1.0, "largest_shares": {"H232": 0.17, "H231": 0.16, "In1": 0.11, "In11": 0.05}}]}, "end": {"iao_charges": {"H231": -0.23, "H232": -0.23, "In15": 1.15, "In1": 1.15, "In6": 1.15, "In11": 1.18}, "localised orbitals over the valence edge of bixbyite In₂O₃": [{"eV": 0.92, "spin": "both", "filling": 1.0, "largest_shares": {"H231": 0.25, "H232": 0.13, "O108": 0.11, "O109": 0.05}}, {"eV": 5.82, "spin": "both", "filling": 0.0, "largest_shares": {"In15": 0.04, "In1": 0.04, "H232": 0.04, "O64": 0.04}}]}}, "ends_in_HSE06": {"start": [{"atom": "H231", "bonds_angstrom": {"H232": 0.762}}, {"atom": "H232", "bonds_angstrom": {"H231": 0.762}}, {"atom": "In15", "bonds_angstrom": {"O95": 2.146, "O78": 2.176, "O64": 2.184, "O61": 2.223, "O79": 2.272}}, {"atom": "In1", "bonds_angstrom": {"O220": 2.197, "O173": 2.22, "O112": 2.227, "O106": 2.331, "O90": 2.348}}, {"atom": "In6", "bonds_angstrom": {"O109": 2.012, "O174": 2.131, "O112": 2.159, "O108": 2.193, "O179": 2.431}}, {"atom": "In11", "bonds_angstrom": {"O91": 2.072, "O77": 2.128, "O106": 2.207, "O64": 2.211, "O76": 2.239}}], "end": [{"atom": "H231", "bonds_angstrom": {"In6": 1.837, "In15": 2.098}, "bond_angles_degrees": [161.5]}, {"atom": "H232", "bonds_angstrom": {"In1": 1.878, "In11": 2.093}, "bond_angles_degrees": [111.6]}, {"atom": "In15", "bonds_angstrom": {"H231": 2.098, "O95": 2.108, "O64": 2.168, "O79": 2.204, "O78": 2.237, "O61": 2.244}}, {"atom": "In1", "bonds_angstrom": {"H232": 1.878, "O220": 2.115, "O173": 2.116, "O112": 2.117, "O106": 2.264, "O90": 2.273}}, {"atom": "In6", "bonds_angstrom": {"H231": 1.837, "O109": 2.06, "O108": 2.172, "O112": 2.18, "O174": 2.305, "O91": 2.44}}, {"atom": "In11", "bonds_angstrom": {"O91": 2.074, "H232": 2.093, "O77": 2.114, "O76": 2.192, "O64": 2.224, "O106": 2.227}}]}, "near_atoms_in_HSE06_angstrom": {"start": {"H232": [0.31, 0.76, -0.13], "H231": [0.83, 1.31, -0.03], "In15": [-1.1, 0.65, 1.68], "In1": [-0.91, -1.59, -1.01], "In6": [1.7, 0.86, -1.99], "In11": [1.18, -1.84, 1.32], "O112": [0.83, -1.09, -2.31], "O95": [-1.97, 1.86, 0.14], "O91": [2.71, -0.83, 0.34], "O64": [0.38, -0.46, 2.84], "O220": [-2.3, -0.38, -2.21], "O174": [-0.03, 2.0, -2.52], "O106": [0.52, -3.26, -0.24], "O79": [0.29, 2.3, 2.4], "O108": [2.68, 2.0, -0.39], "O78": [-2.43, -0.84, 2.55], "In4": [-1.22, 3.31, -1.23], "O90": [-2.37, -2.8, 0.37], "In14": [1.85, 3.26, 1.25], "O109": [3.47, -0.05, -2.26], "O76": [-0.07, -3.24, 2.54], "O92": [0.28, 4.16, 0.08], "O61": [-2.5, 1.93, 2.86], "O173": [-1.83, -3.12, -2.33], "O77": [2.68, -2.79, 2.49], "In9": [-0.99, -4.36, 0.98], "O207": [2.19, 3.55, -2.68], "Al126": [0.58, 3.49, -3.59], "O179": [2.25, 1.25, -4.33], "Al122": [-0.92, -3.96, -3.5], "Al139": [3.82, 0.15, -4.03], "In17": [1.5, -4.0, 3.87], "O167": [4.55, 2.49, -3.47]}, "top, those over 0.1 Å from the start": {"H232": [0.0, 0.0, 0.0], "H231": [0.43, 0.84, -0.21], "In15": [-1.11, 0.73, 1.76], "In1": [-0.93, -1.72, -1.05], "In6": [1.6, 0.76, -1.68], "O220": [-2.33, -0.47, -2.13], "O109": [3.4, 0.01, -2.22], "O179": [2.26, 1.35, -4.4], "Al139": [3.79, 0.25, -3.97]}, "end, those over 0.1 Å from the start": {"H232": [-0.51, -0.99, 0.44], "H231": [0.35, 1.02, 0.06], "In15": [-0.98, 0.8, 1.67], "In1": [-0.99, -1.86, -1.16], "In6": [1.47, 0.62, -1.34], "O112": [0.73, -1.23, -2.22], "O95": [-2.05, 1.79, 0.15], "O91": [2.6, -0.8, 0.29], "O220": [-2.36, -0.55, -2.09], "O79": [0.31, 2.38, 2.5], "O108": [2.72, 2.03, -0.25], "O78": [-2.37, -0.77, 2.45], "In4": [-1.19, 3.21, -1.2], "O109": [3.27, 0.05, -2.17], "O173": [-1.93, -3.3, -2.38], "Al126": [0.62, 3.39, -3.56], "O179": [2.22, 1.42, -4.45], "Al122": [-0.93, -4.1, -3.53], "Al139": [3.74, 0.34, -3.9], "O167": [4.48, 2.34, -3.57]}}, "run_times": ["r²SCAN relaxation in our DFT code (230 atoms): 73 s on 16 vCPUs (AMD EPYC).", "r²SCAN single point with a search for lower states in our DFT code, 5 runs (229 to 231 atoms): 95 to 214 s each on 16 vCPUs (AMD EPYC, Intel Xeon).", "sketches of the reaction's routes from a model of springs: 7 s on 2 vCPUs (AMD EPYC).", "searches for saddles and their ends with a learned potential, and not DFT (231 atoms): 35 s on one shared H100.", "r²SCAN single point in our DFT code, 2 runs (231 atoms): 36 to 38 s each on 16 vCPUs (AMD EPYC).", "r²SCAN relaxation of a reaction's end in our DFT code, 5 runs (229 to 231 atoms): 50 to 156 s each on 16 vCPUs (AMD EPYC, Intel Xeon).", "r²SCAN elastic band in our DFT code (231 atoms): 562 s on 16 vCPUs (Intel Xeon).", "HSE06 relaxation in our DFT code (230 atoms): 186 s on 16 vCPUs (AMD EPYC).", "HSE06 single point with a search for lower states in our DFT code (230 atoms): 371 s on 32 vCPUs (AMD EPYC).", "HSE06 relaxation of a reaction's end in our DFT code (231 atoms): 391 s on 16 vCPUs (Intel Xeon).", "HSE06 relaxation of a reaction's end in our DFT code, 2 runs (229 to 231 atoms): 11 to 21 s each on one H200.", "HSE06 elastic band in our DFT code (231 atoms): 83 s on one H200.", "HSE06 single point with a search for lower states in our DFT code, 4 runs (229 to 231 atoms): 27 to 30 s each on one H200.", "HISS single point with a search for lower states in our DFT code, 4 runs (229 to 231 atoms): 40 to 48 s each on one H200.", "HISS single point with a search for lower states in our DFT code (230 atoms): 462 s on 32 vCPUs (AMD EPYC).", "RPBE single point with a search for lower states in our DFT code, 5 runs (229 to 231 atoms): 66 to 107 s each on 16 vCPUs (AMD EPYC).", "r²SCAN+rVV10 single point with a search for lower states in our DFT code, 5 runs (229 to 231 atoms): 80 to 264 s each on 16 vCPUs (AMD EPYC, Intel Xeon).", "r²SCAN displacements of hydrogen in our DFT code, 3 runs (231 atoms): 210 to 417 s each on 16 vCPUs (AMD EPYC, Intel Xeon)."]}